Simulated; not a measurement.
{"formula": "Ti3Mn2Co", "space_group": "P4/mmm", "property": "magnetocrystalline anisotropy and orbital moments", "method": {"name": "r²SCAN with spin–orbit coupling, in the projected form, by second variation, summed by tetrahedra", "program": "dft", "known_error": "On 20 ferromagnetic metals in our tests, given their measured structures and orders, it had the measured easy direction for 16 and the anisotropy constant within a factor of two for 10, but another order can reverse its sign. r²SCAN has no unique form for spins that can tilt. On 60 random magnets with small cells, in the DFT code but with smearing, older PAW data and coarser k-meshes, the spin–orbit part in its multicollinear form, which we trust less, differed from the projected form's by a median of 21%, and had the other sign for 6. In the projected form, second variation came within 10% of self-consistent runs for 56 of the 58 of those that had both."}, "notes": ["In the calculated order, spins are opposed in all of the Co–Mn pairs at 2.96 Å and in none of the Co–Co pairs at 2.98 Å. The real crystal's pattern can be another.", "The anisotropy is for 0 K, and includes the dipolar energy. We haven't tested the orbital moments against measurements.", "An element's sites are numbered as they come in the structure.", "The remaining notes are on the crystal's structure and ground state.", "r²SCAN puts the magnetic metals Cr, Fe and Co too low in energy beside many of their compounds, so one that has been made can seem unstable, most of all where that element is among its competing phases.", "r²SCAN can give a metal moments that are too large, or that the real one lacks, and can choose the wrong order."], "caution": "The crystal's structure or ground state is in some doubt; see the notes after the results.", "structure": {"cell": {"a": 2.981, "c": 8.93}, "sites": [["Ti", "1a", 0, 0, 0], ["Ti", "2g", 0, 0, 0.332], ["Mn", "2h", 0.5, 0.5, 0.1691], ["Co", "1d", 0.5, 0.5, 0.5]], "relaxed_in": "r²SCAN", "starting_structure": "a calculated one from the Alexandria database"}, "values": {"anisotropy_constant_MJ_per_m3": -0.24, "anisotropy_energy_meV_per_magnetic_atom": -0.039, "easy_plane_at_right_angles_to": "c", "direction_is_clear_of_the_k_point_error": true, "spin_magnetisation_T": 0.09, "orbital_moments_μB": {"spins along c": {"Ti1": -0.011, "Ti2": 0.003, "Mn": 0.012, "Co": 0.031}, "spins along a": {"Ti1": -0.01, "Ti2": 0.002, "Mn": 0.015, "Co": 0.029}}}, "ground_state": {"method": "r²SCAN", "program": "dft", "energy_above_hull_meV_per_atom": 13, "magnetic_order": "ferrimagnetic", "kind_of_order_is_decided_in_this_method": false}, "notes_on_the_results": {"notes": ["Spin–orbit coupling is added to the collinear state by second variation. In r²SCAN the spin moments within atomic spheres are Ti1 −0.58, Ti2 −0.20, Mn 1.39, Co −1.05 μB. The magnetic atoms are taken to be those of Mn and Co.", "The spins lie in the plane at right angles to c. Along c they cost 0.0390 meV per magnetic atom more, so K = −0.236 MJ/m³, to within about 0.006 from the k-points and how they are summed.", "In meV per magnetic atom, the energy along a less that along c is made of −0.0259 from spin–orbit coupling in second variation with smearing, −0.0015 from removing the smearing and −0.0117 from the dipolar fields between the atoms (without a sample's shape). Half the change in each element's spin–orbit energy is Ti +0.0018, Mn −0.0182, Co −0.0098. That splits what two elements cause together equally between them, and would add up to the first part if second order were exact.", "Orbital moments are means over a site's atoms, projected on orthogonalised (Löwdin) atomic orbitals, in second variation, and positive where parallel to the atom's spin.", "The anisotropy field 2|K|/M would be 6.7 T, but no field, magnetic hardness or energy product is given as a value where μ₀M is under 0.2 T.", "The dipolar part is summed over the spin density of the run without spin–orbit coupling. It leaves out each atom's field on itself, taking an atom to be all the points that lie nearest to it. With touching spheres as the atoms, it would be −0.0109 meV per magnetic atom, in place of −0.0117.", "In its projected form, r²SCAN sees the spin density only along the direction that is being tested, so a tilt of the spins away from that direction has no exchange field.", "The finest k-mesh has 3,888 points. The directions' energies are summed on it by tetrahedra, which have no smearing but converge more slowly with the k-mesh. The density, the spin and orbital moments and the elements' shares have a Gaussian smearing of 0.1 eV. The PAW data and the cutoff, of 561 eV, are the defaults of the DFT code.", "The remaining notes are on the crystal's structure and ground state.", "The magnetic order is undecided, since the lowest states are too close to rank with confidence."]}, "run_times": {"this_property": ["r²SCAN single point (6 atoms, 486 k-points, spin-polarised): 14 s on 4 vCPUs (Intel Xeon).", "NumPy and SciPy, dipolar sum over the spin density: 2 s on 4 vCPUs (Intel Xeon).", "r²SCAN single point with force-theorem magnetic anisotropy, continued from the converged state (6 atoms, 486 k-points, 3,888-point k-mesh for the non-self-consistent bands, spin-polarised): 90 s on 4 vCPUs (Intel Xeon).", "Together these used 7.1 vCPU-minutes."]}}